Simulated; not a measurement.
{"formula": "Zr0.25Mg0.75", "space_group": "P6_3/mmc", "property": "random alloy", "of": {"alloy": "Zr1-xMgx", "x": 0.75}, "method": {"name": "r²SCAN on a special quasirandom cell of 60 atoms, at 0 K and without the entropy of mixing", "program": "The DFT code, and icet 4.0 for the arrangement", "known_error": "In our tests on six alloys of two metals, the mixing energy missed the measured or fitted one by 17 meV per atom on average, and by 48 in Cu–Au."}, "notes": ["Neither end member was found to have moments, and the cell was calculated without spin.", "The distances are means over each shared site's 12 nearest atoms.", "The formation energy is relative to hcp Mg and ω-Zr (lower in r²SCAN than its usual form)."], "structure": {"cell": {"a": 3.182, "c": 5.141}, "sites": [[{"Zr": 0.25, "Mg": 0.75}, "2c", "1/3", "2/3", 0.25]], "relaxed_in": "r²SCAN", "starting_structure": "one between the relaxed Zr and Mg, both begun in the structure of Zr, which is a measured one from the Crystallography Open Database"}, "values": {"mixing_energy_meV_per_atom": 60.3, "interaction_parameter_eV_per_shared_site": 0.322, "formation_energy_eV_per_atom": 0.063, "density_g_per_cm3": 3.02, "volume_Å3_per_atom": 22.54, "volume_above_vegards_law_percent": -1.2, "mean_nearest_neighbour_distances_Å": {"Zr–Zr": 3.06, "Zr–Mg": 3.2, "Mg–Mg": 3.17}}, "ground_state": {"method": "r²SCAN", "program": "dft", "energy_above_hull_meV_per_atom": 74}, "notes_on_the_results": {"notes": ["Among measured and predicted phases the hull is of MgZr (P4/nmm) and Mg in its lowest form, and lies 14 meV per atom below the end members in this structure, from which the mixing energy is taken.", "The mixing energy takes the end members on the cell's own k-points, and would be 60.2 meV per atom with them on their usual meshes. In our tests on small cells of metals, the k-points left errors of up to 4 meV per atom in the mixing energy.", "The structure is the supercell's average, in Zr's symmetry, and the atoms lie up to 0.25 Å from its sites. A learned potential took the relaxation's first steps, and DFT finished it.", "Another structure of this formula, one from Alexandria in space group P4/nmm, lies 61 meV per atom below the crystal. That structure has a formation energy of 0.002 eV per atom and 22.8 Å³ per atom, and is listed with 8 atoms in its primitive cell. On its own mesh of k-points, that structure's gap is zero in r²SCAN."]}, "run_times": {"this_property": ["r²SCAN single point, 7 runs (2 atoms): from 2 s (245 k-points, spin-polarised) to 26 s (2,160 k-points) on 4 vCPUs, summing to 80 s.", "r²SCAN single point (60 atoms, 72 k-points): 7.0 min on 16 vCPUs (AMD EPYC).", "r²SCAN relaxation, 6 runs (2 atoms): from 3 s (1,008 k-points, 3 steps) to 39 s (5,200 k-points, 4 steps) on 4 vCPUs, summing to 94 s.", "r²SCAN relaxation (60 atoms, 36 k-points, 4 steps): 11 min on 16 vCPUs (AMD EPYC).", "r²SCAN single point with band energies, 2 runs (2 atoms, 1,152 k-points): 5 s (bands at 326 k-points) and 5 s (bands at 356 k-points) on 4 vCPUs (AMD EPYC).", "The learned potential PET-MAD, first guess at the structure, which DFT may not use (2 atoms): 10 s on 4 vCPUs (AMD EPYC).", "The learned potential PET-MAD, relaxations of the shaken end members, with the choice of their supercell (60 atoms): 28 s on 4 vCPUs (AMD EPYC).", "icet and the learned potential PET-MAD, search for a special quasirandom structure, and its relaxation to start DFT from (60 atoms): 62 s on 4 vCPUs (AMD EPYC).", "r²SCAN relaxation, unconverged (60 atoms, 36 k-points, 6 steps): 26 min on 16 vCPUs (AMD EPYC).", "Together these used 12 vCPU-hours.", "Its runs, timed or not, include those on its pure end members."]}}